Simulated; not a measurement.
{"formula": "Ti8CoNi3", "space_group": "P4/mmm", "property": "relaxed structure and formation energy", "method": {"name": "r²SCAN", "program": "dft", "known_error": "On magnetic metals in our tests, it missed measured formation enthalpies by 0.08 eV per atom and volumes by 2% on average. Its competing phases and elements may have used any of our builds. Put on one zero, their energies agreed within 0.13 meV per atom in nine of ten, but about one magnetic run in fifty ended in another state."}, "notes": ["A learned potential took the relaxation's first steps, and DFT finished it. No distortion of lower symmetry was looked for, except any that an order of spins or orbitals brings, so the crystal may be unstable against one.", "The hull is built from a list of measured and predicted phases of these elements, in the same method. Most of those were relaxed by a learned potential and then loosely by DFT, which in a few left the potential's cell as it was.", "In our tests the cohesive energies of 22 transition metals missed by 0.4 eV per atom on average, and a compound carries its elements' errors in proportion.", "The states at the Fermi level are averaged over about 0.1 eV.", "A label such as Ti1 counts that element's sites, in the structure's order.", "The formation energy is relative to ω-Ti (lower in r²SCAN than its usual form), ferromagnetic fcc Co (lower in r²SCAN than its usual form) and ferromagnetic fcc Ni.", "Our list of phases has no other structure of this formula, so none was compared.", "r²SCAN puts the magnetic metals Cr, Fe and Co too low in energy beside many of their compounds, so one that has been made can seem unstable, most of all where that element is among its competing phases. In our tests, the formation energies of CoSb, Co₂P, Zr₂Co, HfCo₂, FeGe, FeSi and Cr₃Si lay about 0.1 to 0.2 eV per atom above measured ones, but those of Pt's alloys with Cr or Fe (CrPt₃, FePt, FePt₃ and Fe₃Pt) lay about as far below.", "r²SCAN can give a metal moments that are too large, or that the real one lacks, and can choose the wrong order."], "caution": "Some of these results are doubtful; see the notes after them.", "values": {"formation_energy_eV_per_atom": -0.274, "energy_above_hull_meV_per_atom": 4, "cohesive_energy_eV_per_atom": 4.95, "band_gap_eV": 0.0, "states_at_fermi_level_per_eV_per_atom": 0.69, "unenhanced_sommerfeld_coefficient_mJ_per_K2_per_mol_of_atoms": 1.64, "density_g_per_cm3": 5.93, "volume_Å3_per_atom": 14.43, "magnetic_order": "antiferromagnetic", "kind_of_order_is_decided_in_this_method": false, "net_moment_μB_per_formula_unit": 0.0, "dimensions_of_bonding": 3, "is_polar": false, "nearest_neighbours_Å": {"Ti–Co": 2.59, "Ti–Ni": 2.6}, "neighbours": {"Ti1, Ti2 and Ti4": "4 Ni at 2.60 to 2.61 Å and 9 Ti at 2.78 to 3.04 Å", "Ti3": "4 Co at 2.59 Å and 9 Ti (4 at 2.78 and 5 at 2.99 Å)", "Co": "8 Ti at 2.59 Å and 4 Co at 2.99 Å", "Ni1 and Ni2": "8 Ti at 2.60 to 2.61 Å and 4 Ni at 2.99 Å"}, "lowest_mixture_of_other_formulas": [{"formula": "Ti2Ni", "space_group": "Fd-3m", "share_of_atoms": 0.75, "formation_energy_eV_per_atom": -0.28, "structure_is_from": "the Materials Project"}, {"formula": "TiCo", "space_group": "Pm-3m", "share_of_atoms": 0.167, "formation_energy_eV_per_atom": -0.408, "structure_is_from": "the Materials Project"}, {"formula": "Ti", "share_of_atoms": 0.083}], "energy_above_that_mixture_meV_per_atom": 4}, "structure": {"cell": {"a": 2.994, "c": 19.311}, "sites": [["Ti", "2g", 0, 0, 0.171], ["Ti", "2g", 0, 0, 0.3283], ["Ti", "2h", 0.5, 0.5, 0.0773], ["Ti", "2h", 0.5, 0.5, 0.4213], ["Co", "1a", 0, 0, 0], ["Ni", "1b", 0, 0, 0.5], ["Ni", "2h", 0.5, 0.5, 0.2497]], "relaxed_in": "r²SCAN", "before_relaxation": {"source": "a guess, made by putting other elements into another crystal's structure, and relaxing or resizing it with learned potentials", "space_group": "P4/mmm", "cell": {"a": 2.992, "c": 19.435}, "sites": [["Ti", "2g", 0, 0, 0.1718], ["Ti", "2g", 0, 0, 0.3283], ["Ti", "2h", 0.5, 0.5, 0.0774], ["Ti", "2h", 0.5, 0.5, 0.4214], ["Co", "1a", 0, 0, 0], ["Ni", "1b", 0, 0, 0.5], ["Ni", "2h", 0.5, 0.5, 0.2492]]}}, "notes_on_the_results": {"notes": ["The relaxed crystal is itself among the listed phases, one built by analogy with a form of Ti₈NiCu₃.", "The magnetic order is undecided, since the lowest states are too close to rank with confidence."]}, "run_times": {"relaxation_and_ground_state": ["The learned potential PET-OMat, first guess at the structure, which DFT may not use (12 atoms): 10 s on 4 vCPUs (AMD EPYC).", "r²SCAN single point, 7 runs (12 atoms): from 10 s (196 k-points, light settings) to 27 s (288 k-points, spin-polarised, light settings) on 4 vCPUs, summing to 2.4 min.", "r²SCAN single point, 9 runs (spin-polarised): from 17 s (24 atoms, 144 k-points, light settings) to 75 s (48 atoms, 72 k-points, light settings) on 16 vCPUs (AMD EPYC), summing to 5.1 min.", "r²SCAN relaxation (12 atoms, 242 k-points, spin-polarised, 5 steps): 21 s on 16 vCPUs (AMD EPYC).", "r²SCAN single point with band energies (24 atoms, 288 k-points, bands at 110 k-points, spin-polarised): 68 s on 16 vCPUs (AMD EPYC).", "Together these used 1.9 vCPU-hours."]}}